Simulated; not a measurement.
{"formula": "FrLuPo2", "space_group": "R-3m", "property": "spin–orbit splittings at the band edges", "method": {"name": "r²SCAN with spin–orbit coupling", "program": "dft", "known_error": "In our tests on 11 semiconductors with no atom heavier than tellurium, r²SCAN's split-off energies were typically 5% under the measured ones (in Carrier and Wei, arXiv:cond-mat/0403409), while its gaps are usually too narrow, and its spin splittings have had only one test against measurement (Sakano et al., arXiv:1205.3005)."}, "notes": ["The bands, and so the gap, were made self-consistent with spin–orbit coupling, with no atom moved.", "The crystal has an inversion, which with time reversal keeps every level twofold, so no band's spins are split.", "Coordinates of k are in the reciprocal axes of the conventional cell.", "The remaining notes are on the crystal's structure and ground state.", "Nearly all the compounds of Fr and Po from which the hull is built are copies of like elements' compounds, so a missing competing phase is likelier than usual.", "The ground state's two gaps alone don't show whether spin–orbit coupling has inverted the bands.", "Without spin–orbit coupling, the gap in r²SCAN+rVV10 of a compound of Pb, Bi or Po can be far wider than the real one, as it is in PbTe and Bi₂Te₃.", "With spin–orbit coupling a gap in r²SCAN+rVV10 is usually too narrow, unless the bands are inverted, so it needn't be nearer the real one than the gap without."], "caution": "Some of these results are doubtful; see the notes after them.", "structure": {"cell": {"a": 4.536, "c": 27.567}, "sites": [["Fr", "3a", 0, 0, 0], ["Lu", "3b", 0, 0, 0.5], ["Po", "6c", 0, 0, 0.2289]], "relaxed_in": "r²SCAN+rVV10", "starting_structure": "a guess, made by putting other elements into another crystal's structure, with its cell estimated from like compounds, by learned potentials and a fit to DFT's volumes"}, "values": {"r²SCAN_gap_without_the_coupling_eV": 1.38, "r²SCAN_gap_with_the_coupling_eV": 0.57, "valence_top_at": "Γ", "conduction_bottom_at": "zone-boundary point k = (0, 0.5, 1)", "valence_spin_splitting_meV": 0, "valence_spin_splitting_coefficient_α_eV_Å": 0, "conduction_spin_splitting_meV": 0, "conduction_spin_splitting_coefficient_α_eV_Å": 0}, "ground_state": {"method": "r²SCAN+rVV10", "program": "dft", "energy_above_hull_meV_per_atom": 0, "magnetic_order": "none"}, "notes_on_the_results": {"notes": ["In so narrow a gap the coupling may have inverted the bands, which this calculation doesn't check.", "Without the coupling, the valence edge at Γ has three levels within 380 meV. With it, the second pair of levels there lies 307 meV lower than the first, and the third 1.90 eV lower. The closest fit to one threefold level has a split-off energy of 1.72 eV. That doesn't count as a value, since levels so far apart may be unrelated, and fit by chance.", "Without the coupling, the conduction edge isn't a threefold level that lies clear of the other bands, so it gets no split-off energy."]}, "run_times": {"this_property": ["r²SCAN single point, 2 runs (4 atoms): 5 s (50 k-points) and 24 s (256 k-points) on 4 vCPUs (Intel Xeon).", "r²SCAN single point with band energies, 2 runs (4 atoms, 50 k-points): 13 s (bands at 13 k-points) and 18 s (bands at 48 k-points) on 4 vCPUs (Intel Xeon).", "r²SCAN+SOC single point with band energies (4 atoms, 50 k-points, with a search for the band edges over many further k-points): 84 s on 16 vCPUs (Intel Xeon).", "Together these used 26 vCPU-minutes."]}}